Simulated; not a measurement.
{"formula": "Y2Cu4Zn3Al", "space_group": "P-4m2", "property": "optical response and colour of a metal", "method": {"name": "r²SCAN", "program": "dft", "known_error": "In our tests on 21 metals, its reflectance near 633 nm missed the measured one by 4 percentage points in the median, but by 19 to 28 in copper, TiN and AuAl₂, and in an earlier test by 38 in VN."}, "notes": ["The spectrum is that of independent particles, without local fields or spin–orbit coupling. The free electrons' damping isn't calculated, but taken as 0.1 eV. The transitions between bands are smeared by 0.1 eV, and their lifetimes, which would smooth peaks and dips, are left out.", "A reflectance is a flat surface's at normal incidence, and the colour is that of its mirror reflection in daylight. They and ε are means over polarisations. The film is free-standing and has that mean ε, and the sunlight is AM1.5G. The sphere is far smaller than the wavelength, and a value for a range is a mean over photon energy. The dip is the lowest clear local minimum from 390 to 750 nm, and its place is only rough.", "r²SCAN puts the filled d bands of Cu too high, so any transitions from them begin too low, in a true metal by some tenths of an eV.", "The lowest plasmon is taken as the first energy at which ε₁ rises through zero with an ε₂ under 2, or under 5 if that zero is sharp. The strongest peak of energy loss can lie far higher. Over 8 eV ε₁ often grazes zero, so the plasmon can be many eV wide, and another zero could have counted. Its energy hasn't been tested against measurement."], "structure": {"cell": {"a": 3.97, "c": 10.62}, "sites": [["Y", "2g", 0, 0.5, 0.2512], ["Cu", "1a", 0, 0, 0], ["Cu", "1b", 0.5, 0.5, 0], ["Cu", "2g", 0, 0.5, 0.6398], ["Zn", "1c", 0.5, 0.5, 0.5], ["Zn", "2g", 0, 0.5, 0.8669], ["Al", "1d", 0, 0, 0.5]], "relaxed_in": "r²SCAN", "starting_structure": "a calculated one from the Alexandria database"}, "values": {"unscreened_plasma_energy_of_free_electrons_eV": 5.77, "least_unscreened_plasma_energy_over_polarisations_eV": 4.38, "polarisation_of_plasmon_and_onset": "across c", "lowest_plasmon_eV": 13.24, "interband_onset_eV": null, "reflectance_percent": {"450 nm": 40, "550 nm": 69, "633 nm": 77, "650 nm": 78}, "permittivity_at_633_nm": {"ε1": -13, "ε2": 7.7}, "dip_in_reflectance": {"wavelength_nm": 410, "reflectance_percent": 38}, "interband_ε2": {"0.5 eV": 111, "0.75 eV": 50, "1 eV": 33, "1.25 eV": 17, "1.5 eV": 11, "2 eV": 6.9, "3 eV": 6.6, "5 eV": 6.5}, "plasmonic_quality_−ε1/ε2_at_633_nm": 1.6, "colour_CIELAB": {"L*": 86, "a*": -1, "b*": 25, "C*": 25}, "sunlight_absorbed_by_an_opaque_piece_percent": 26, "daylight_through_a_10_nm_film_percent": 48, "width_of_hyperbolic_range_eV": 0.0, "absorption_of_a_small_sphere_in_water_um2_per_um3": {"400 to 700 nm": 32, "700 to 1350 nm": 2.6}, "mean_interband_ε2_from_800_to_2500_nm": 37}, "ground_state": {"method": "r²SCAN", "program": "dft", "energy_above_hull_meV_per_atom": 72, "magnetic_order": "none"}, "notes_on_the_results": {"notes": ["The free electrons' plasma energy is 5.77 eV (6.3 across c and 4.4 along c). The plasmon is given for light polarised across c, where the crystal conducts best. With the transitions between bands, the lowest plasmon lies at 13.24 eV, where that polarisation's ε₁ rises through zero and ε₂, with the free electrons' part, is 0.71.", "Up to 8 eV, the mean ε₂ of the transitions between bands has a local peak of 10 at 4.1 eV. For light polarised across c, the ε₂ of the transitions between bands is already over 1 at 0.3 eV, the lowest energy that is looked at, so no onset is given. A clear window, in which it stays under 1 just above the plasmon, is looked for only where the plasmon lies under 5 eV.", "At 633 nm, depending on the polarisation, it reflects 76% across c and 79% along c, a contrast of 3 points.", "Between 0.5 and 5 eV, a small sphere of it in water absorbs with its most prominent peak at 2.56 eV, where its cross-section for each volume is 48 μm² per μm³ and ε is −4.6 + 5.5i for the polarisation that absorbs most. By 5 eV that cross-section has risen further, to 81. The sphere's plasmon needs ε₁ near −3.5 and a small ε₂.", "From 2.66 eV to 4.17 eV, ε₁ is negative for one polarisation and positive for another. But to count as hyperbolic it has to be larger in size than ε₂ in both, and no such range is 0.05 eV wide. Within that stretch it comes nearest at 2.85 eV, where ε is −2.5 + 6.6i across c and 2.2 + 5.6i along c."]}, "run_times": {"this_property": ["r²SCAN single point with independent-particle optics (10 atoms, 384 k-points, 192-point k-mesh for the optics, 134 bands, k·p interpolation between the k-points): 77 s on 4 vCPUs (AMD EPYC)."]}}